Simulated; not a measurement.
{"formula": "K11LiMn4O16", "space_group": "I-42m", "property": "relaxed structure and formation energy", "method": {"name": "r²SCAN+U (U = 1.7 eV on Mn)", "program": "dft", "known_error": "On oxides and halides with a U in our tests, it missed measured formation enthalpies by 0.03 eV per atom and volumes by 1% on average. Its competing phases and elements may have used any of our builds. Put on one zero, their energies agreed within 0.13 meV per atom in nine of ten, but about one magnetic run in fifty ended in another state."}, "notes": ["The hull is built from a list of measured and predicted phases of these elements, in the same method. Most of those were relaxed by a learned potential and then loosely by DFT, which in a few left the potential's cell as it was.", "The energies of the metals with a U, and of O₂, F₂ and Cl₂, each have a shift that is fitted to measured formation enthalpies.", "A label such as K1 counts that element's sites, in the structure's order.", "The formation energy is relative to bcc K, bcc Li, Mn's fitted energy and O₂'s fitted energy.", "Our list of phases has no other structure of this formula, so none was compared.", "In our tests on oxides, the gap in r²SCAN with a U missed measured ones by 0.5 eV on average, and was about as often too wide as too narrow.", "r²SCAN+U can choose the wrong magnetic order, or give one to a crystal that really has none."], "caution": "Some of these results are doubtful; see the notes after them.", "structure": {"cell": {"a": 7.876, "c": 17.187}, "sites": [["K", "2a", 0, 0, 0], ["K", "4c", 0, 0.5, 0], ["K", "4d", 0, 0.5, 0.25], ["K", "4e", 0, 0, 0.2123], ["K", "8i", 0.197, 0.197, 0.3776], ["Li", "2b", 0, 0, 0.5], ["Mn", "8i", 0.2415, 0.2415, 0.1254], ["O", "8i", 0.1428, 0.1428, 0.5612], ["O", "8i", 0.21, 0.21, 0.7189], ["O", "16j", 0.0315, 0.2769, 0.1129]], "relaxed_in": "r²SCAN+U (U = 1.7 eV on Mn)", "before_relaxation": {"source": "a measured one from the Crystallography Open Database", "space_group": "I-42m", "cell": {"a": 7.872, "c": 17.509}, "sites": [["K", "2a", 0, 0, 0], ["K", "4c", 0, 0.5, 0], ["K", "4d", 0, 0.5, 0.25], ["K", "4e", 0, 0, 0.2097], ["K", "8i", 0.1949, 0.1949, 0.3772], ["Li", "2b", 0, 0, 0.5], ["Mn", "8i", 0.2447, 0.2447, 0.1233], ["O", "8i", 0.147, 0.147, 0.5567], ["O", "8i", 0.1979, 0.1979, 0.7118], ["O", "16j", 0.0339, 0.2799, 0.1143]]}}, "values": {"formation_energy_eV_per_atom": -1.831, "energy_above_hull_meV_per_atom": 7, "band_gap_eV": 2.33, "gap_is_direct": false, "least_direct_gap_eV": 2.36, "density_g_per_cm3": 2.84, "volume_Å3_per_atom": 16.66, "magnetic_order": "antiferromagnetic", "kind_of_order_is_decided_in_this_method": false, "net_moment_μB_per_formula_unit": 0.0, "dimensions_of_bonding": 3, "is_polar": false, "nearest_neighbours_Å": {"Mn–O": 1.69, "Li–O": 1.91, "K–O": 2.62}, "neighbours": {"K1 and K3": "8 O at 2.87 to 2.95 Å", "K2": "8 O (4 at 2.63 and 4 at 3.21 Å)", "K4": "8 O (2 at 2.62, 4 at 2.78 and 2 at 3.23 Å) and 2 Mn at 3.08 Å", "K5": "6 O at 2.65 to 3.21 Å and 1 Li at 3.04 Å [2 more O at 3.61 Å]", "Li": "4 O at 1.91 Å [LiO₄ tetrahedron]", "Mn": "4 O (2 at 1.69 and 2 at 1.70 Å) [MnO₄ tetrahedron]", "O1": "1 Mn at 1.70 Å, 1 Li at 1.91 Å and 5 K (2 at 2.91 and 3 at 3.21 Å)", "O2 and O3": "1 Mn at 1.69 to 1.70 Å and 5 K at 2.62 to 3.23 Å"}, "shortest_distances_of_other_pairs_Å": {"K–K": 3.54, "Li–Mn": 3.6}, "lowest_mixture_of_other_formulas": [{"formula": "K3MnO4", "space_group": "Pnma", "share_of_atoms": 0.906, "formation_energy_eV_per_atom": -1.818, "structure_is_by_analogy": true}, {"formula": "Li2MnO3", "space_group": "C2/m", "share_of_atoms": 0.07, "formation_energy_eV_per_atom": -2.198, "structure_is_from": "the Materials Project"}, {"formula": "Li2O", "space_group": "Fm-3m", "share_of_atoms": 0.012, "formation_energy_eV_per_atom": -2.031, "structure_is_from": "the Materials Project"}, {"formula": "KO2", "space_group": "Immm", "share_of_atoms": 0.012, "formation_energy_eV_per_atom": -1.043, "structure_is_by_analogy": true}], "energy_above_that_mixture_meV_per_atom": 7}, "measured": ["Measured at an unlisted temperature: a = 7.872 Å and c = 17.509 Å (Fischer and Hoppe, Zeitschrift für anorganische und allgemeine Chemie 586, 106, 1990; COD 1539732). The relaxed volume is 1.7% smaller. In the measured cell, the relaxed fractional coordinates put every atom within 0.19 Å of its measured place.", "Measured: volume 16.95 Å³/atom (diffraction)."], "notes_on_the_results": {"notes": ["DFT reaches this structure both by itself and after a learned potential has taken the relaxation's first steps. No distortion of lower symmetry was looked for, except any that an order of spins or orbitals brings, so the crystal may be unstable against one.", "The lowest orders that were compared lie within 1 meV per magnetic atom of each other, so in this method the crystal would order only below about 10 K, if at all, unless other pairs of spins couple more strongly.", "Through its 4 O, Li shares corners with 4 Mn. Through its 4 O, Mn shares a corner with 1 Li. That count leaves out K.", "The relaxed crystal is itself among the listed phases, one from the Materials Project, and the Materials Project or the COD lists a sample in its space group.", "The magnetic order is undecided, since the lowest states are too close to rank with confidence.", "The gap depends on the order: in r²SCAN+U and on the same k-points, another state, with a net moment of 4.0 μB per formula unit, has a gap that is 0.13 eV narrower.", "Occupations of the d shells' natural orbitals, out of 1 for each spin, with U = 1.7 eV on Mn: Mn, majority 0.99 × 2, 0.48 × 3 and minority 0.39 × 2, 0.38, 0.26 × 2.", "The electrons with a U may settle in several states, and this is the lowest that a search found in this cell.", "The band gap is indirect, from the zone-boundary point k = (0, 0, 1) to Γ. The least direct gap lies at a point near k = (0.26, 0.08, 0.8). Here k is in the reciprocal axes of the conventional cell."]}, "run_times": {"relaxation_and_ground_state": ["The learned potential PET-OMat, first guess at the structure, which DFT may not use (32 atoms): 8 s on 4 vCPUs (AMD EPYC).", "r²SCAN+U single point, 8 runs (32 atoms): from 16 s (16 k-points, light settings) to 55 s (32 k-points, spin-polarised, light settings) on 4 vCPUs (AMD EPYC), summing to 5.6 min.", "r²SCAN+U single point, 14 runs (spin-polarised): from 15 s (32 atoms, 16 k-points, light settings) to 64 s (32 atoms, 75 k-points) on 16 vCPUs (AMD EPYC), summing to 7.0 min.", "r²SCAN+U search for the lowest filling of the orbitals, 3 runs (32 atoms, 9 k-points, spin-polarised, light settings): 40 s to 1.7 min each on 4 vCPUs (AMD EPYC), summing to 3.9 min.", "r²SCAN+U relaxation, 3 runs (32 atoms, 16 k-points, spin-polarised): from 25 s (4 steps) to 33 s (6 steps) on 16 vCPUs (AMD EPYC), summing to 87 s.", "r²SCAN+U single point with band energies, 3 runs (32 atoms, 75 k-points, spin-polarised): from 67 s (bands at 17 k-points) to 2.3 min (bands at 75 k-points) on 16 vCPUs (AMD EPYC), summing to 5.3 min.", "Together these used 4.3 vCPU-hours."]}}